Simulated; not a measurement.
{"material": "amorphous SiO₂/largely crystalline HfO₂ with an oxide layer of 75% Nb and 25% B", "family": "dipole layers between amorphous silica and largely crystalline hafnia", "design": {"dopant": "Nb", "codopant": "B", "share": 25}, "added_cations_1e14_per_cm2": {"B": 1.81, "Nb": 5.44}, "method": "Learned potentials made this structure. NEP89 quenched the two films, and PET-MAD relaxed them, and then, with every mass set to 25 u, melted the middle of the stack at 5000 K, held it at 3200 K for 4.5 ps, cooled it to 1400 K in 9 ps and then to 100 K, and relaxed it. r²SCAN at 500 eV (PAW, Γ point, dipole correction) then relaxed it for up to 12 steps, towards 0.12 eV/Å. Atoms tagged 0 stayed where the potentials put them, and those tagged 2 moved as one body. The undoped stacks' and crystalline oxides' values were calculated beforehand in the DFT code, with the same PAW files. A threshold shift is the vacuum step of a blank, which is the same stack with a layer of HfO₂, less this stack's.", "check_against_measurements": "This method missed its check: for six elements, differences between mean shifts were 0.32 V off, where 0.25 was allowed and predicting no change gives 0.44. That supports a large change's direction, and not its size. The other quantities are unchecked. No measured shift was compared for B. No measured shift was compared for Nb.", "limits": "There is no silicon channel, gate metal or fixed charge, and the layer was put at the interface by hand. The potentials have no explicit long-range electrostatics. PET-MAD's energies favour large dipoles more than r²SCAN's do, so it probably exaggerates differences between layers. The slab's free faces can set its gap. The melt's height is fixed by an assumed volume for each oxide, which the added thickness mostly repeats.", "note": "This is one small glass. Its step scatters from glass to glass by 0.6 to 1.2 V, depending on the layer, so only the mean of many is a prediction. A state's shares are as the DFT code divides it among the atoms, and another division would give other shares.", "zero_of_the_shifts": "The blank only adds HfO₂ to HfO₂, which should shift nothing, yet its vacuum step lies 0.26 ± 0.05 V from that of the stack with no layer, for an unknown cause. So the zero of these shifts is unsure by about that much, and those from the blank were mostly more negative than the measured ones. This layer's mean shift is negative from the blank and positive from the stack with no layer, so the calculation doesn't show which way it moves a threshold.", "threshold_shift_of_all_cells_V": {"mean": -0.247, "standard_error": 0.063, "cells": 122, "mean_from_the_stack_with_no_layer": 0.011}, "r2SCAN": {"vacuum_step_hafnia_less_silica_eV": -0.267, "slab_gap_eV": 2.615, "highest_filled_state_shares": {"O": 0.95, "Si": 0.0, "Hf": 0.05, "Nb": 0.0, "B": 0.0}, "lowest_empty_state_shares": {"O": 0.34, "Si": 0.01, "Hf": 0.01, "Nb": 0.63, "B": 0.0}, "threshold_shift_V": -1.151, "largest_force_left_eV_per_angstrom": 0.092, "dopants": {"B": {"effective_coordination_number": 2.94, "oxygen_bond_angstrom": 1.367, "share_of_its_oxygens_on_Si": 0.0, "share_of_its_oxygens_on_Hf": 0.67}, "Nb": {"effective_coordination_number": 4.82, "oxygen_bond_angstrom": 1.928, "share_of_its_oxygens_on_Si": 0.25, "share_of_its_oxygens_on_Hf": 0.64}}, "Si_O_Si_bridges": 42, "oxygens_on_one_Si": 12, "O_O_bonds": 0}, "structure_from_the_learned_potentials": {"cell_angstrom": [10.5, 10.5, 30.0], "elements": "O O O O O O Si O O O O O Si Si O O Si O O Si O O Si Si O O O Si O Si Si O O O O O Si O O O Si O O Si Si Si O Si Si Si Si Si O O Si Si O O O O O Si O O Si O O O O O O O Hf O Hf Hf O Hf Hf Hf O Hf O O O O O O O Hf Hf O Hf Hf O O O O Hf O O O Hf O O O O Hf O O O O O Hf O O O Hf Hf Hf O Hf O O O Hf Hf O O O O O O O O O O Hf Hf O O O Hf O O O O Nb Nb O Nb O O O Nb O O Nb O O B O B O O O O Nb O O", "tags": "11011101000011110100001111110101011001101010001011111001111110011000000121112121222212212121211121221121211211122111211112222122112212222121112211111111111111111111111111", "positions_angstrom": [[6.801, 3.381, 11.734], [4.892, 2.287, 14.755], [5.738, 10.232, 6.518], [2.211, 6.315, 11.855], [6.806, 4.444, 18.686], [3.551, 0.61, 11.03], [6.43, 6.566, 7.746], [2.258, 8.886, 11.396], [1.25, 0.537, 7.631], [0.655, 1.933, 5.511], [3.642, 8.702, 6.956], [6.142, 5.999, 9.268], [0.341, 3.54, 12.472], [4.807, 6.287, 10.164], [10.062, 1.354, 9.337], [2.14, 7.92, 17.041], [0.728, 7.141, 8.147], [4.642, 9.423, 12.479], [9.621, 7.134, 5.6], [8.644, 1.46, 8.485], [10.139, 5.967, 7.904], [3.02, 0.403, 5.838], [2.718, 4.794, 11.598], [6.183, 9.965, 12.371], [8.297, 5.763, 16.784], [6.507, 0.752, 11.45], [10.479, 7.748, 12.017], [5.874, 3.603, 17.648], [0.461, 9.756, 5.405], [6.682, 7.141, 12.365], [0.999, 1.764, 8.668], [3.869, 4.964, 10.459], [2.16, 6.698, 7.495], [0.98, 7.323, 9.708], [5.073, 2.328, 9.909], [4.944, 6.432, 7.032], [1.363, 0.512, 6.014], [7.667, 2.296, 9.497], [7.08, 8.676, 11.922], [7.773, 0.113, 8.259], [3.792, 1.365, 9.649], [8.379, 9.39, 6.089], [7.685, 5.929, 11.984], [7.14, 9.61, 7.146], [4.124, 10.233, 6.895], [3.674, 7.267, 7.667], [9.356, 3.832, 11.933], [10.28, 2.947, 6.495], [1.38, 7.551, 11.222], [0.044, 8.128, 13.582], [0.895, 0.66, 13.738], [6.531, 2.198, 10.648], [7.887, 4.354, 14.071], [0.056, 8.493, 7.552], [9.87, 8.713, 6.099], [3.187, 9.987, 12.09], [0.495, 1.954, 12.855], [2.373, 0.152, 13.338], [1.398, 3.9, 11.271], [9.576, 7.22, 14.481], [6.411, 10.284, 13.957], [9.252, 5.818, 6.548], [8.962, 2.128, 7.033], [5.271, 6.84, 11.604], [7.912, 4.366, 12.455], [9.746, 4.379, 5.904], [3.961, 7.389, 9.262], [6.796, 8.162, 7.809], [7.65, 5.815, 6.954], [4.055, 0.388, 8.389], [0.745, 3.134, 7.811], [2.356, 2.088, 9.457], [5.201, 6.73, 23.065], [2.166, 4.39, 20.098], [6.199, 8.812, 15.477], [6.81, 5.535, 15.318], [5.2, 2.846, 24.538], [6.75, 8.193, 20.431], [3.45, 4.142, 24.168], [3.495, 2.85, 20.2], [1.701, 2.847, 24.54], [6.952, 9.394, 24.165], [10.451, 0.364, 22.78], [6.95, 2.893, 22.583], [7.163, 7.154, 18.878], [5.203, 8.099, 24.536], [5.2, 0.039, 24.59], [10.352, 4.451, 18.79], [3.448, 2.892, 22.583], [9.533, 7.286, 16.544], [3.45, 9.393, 24.165], [8.558, 9.317, 20.206], [6.948, 4.143, 24.168], [10.389, 3.155, 20.46], [2.224, 2.484, 18.385], [4.837, 4.32, 20.62], [3.45, 0.365, 22.776], [6.233, 0.153, 16.493], [8.698, 6.729, 23.066], [10.454, 8.143, 22.579], [0.756, 9.755, 19.869], [8.519, 4.19, 20.54], [10.451, 9.39, 24.167], [1.674, 1.84, 20.907], [3.452, 5.615, 22.779], [9.938, 7.226, 18.566], [5.194, 1.593, 20.926], [1.7, 6.729, 23.064], [0.585, 1.0, 15.292], [3.59, 0.538, 19.66], [2.37, 3.952, 15.836], [8.701, 8.098, 24.537], [8.7, 0.04, 24.595], [6.69, 3.246, 20.456], [6.904, 2.798, 16.629], [10.425, 1.66, 19.064], [10.451, 2.89, 22.586], [8.643, 0.63, 19.41], [10.414, 8.005, 20.413], [1.666, 4.341, 17.852], [8.249, 8.891, 16.006], [5.202, 1.48, 23.065], [3.452, 8.142, 22.581], [1.7, 5.288, 24.591], [5.2, 5.289, 24.592], [8.488, 5.68, 19.063], [1.7, 1.479, 23.067], [8.702, 2.848, 24.54], [3.159, 5.626, 18.125], [4.768, 2.851, 18.49], [8.697, 5.289, 24.594], [6.949, 5.615, 22.778], [1.697, 6.975, 20.804], [6.954, 8.143, 22.58], [1.7, 8.097, 24.535], [6.953, 0.367, 22.778], [1.701, 0.038, 24.593], [3.522, 6.135, 20.155], [10.449, 4.143, 24.17], [5.91, 7.049, 16.458], [5.234, 6.899, 21.005], [8.761, 6.818, 20.91], [8.702, 1.48, 23.069], [10.448, 5.615, 22.78], [1.505, 7.626, 14.137], [0.242, 9.043, 16.385], [6.617, 7.273, 14.017], [4.056, 4.015, 14.743], [4.006, 7.303, 17.067], [4.215, 7.689, 18.829], [9.456, 0.056, 15.785], [5.676, 9.863, 20.104], [0.608, 5.797, 16.432], [8.363, 1.239, 14.758], [1.69, 0.681, 19.098], [3.2, 4.14, 13.023], [8.916, 1.74, 21.036], [1.563, 5.82, 14.844], [5.26, 4.552, 16.449], [4.312, 8.885, 16.055], [1.506, 9.082, 16.943], [0.644, 4.591, 13.704], [4.862, 0.404, 20.192], [10.369, 9.79, 13.663], [3.375, 6.112, 15.251], [1.934, 10.271, 17.458], [5.403, 4.975, 13.975], [6.557, 1.476, 15.343], [7.118, 1.79, 19.192], [8.998, 0.607, 17.386]]}, "structure_after_r2SCAN": {"cell_angstrom": [10.5, 10.5, 30.0], "elements": "O O O O O O Si O O O O O Si Si O O Si O O Si O O Si Si O O O Si O Si Si O O O O O Si O O O Si O O Si Si Si O Si Si Si Si Si O O Si Si O O O O O Si O O Si O O O O O O O Hf O Hf Hf O Hf Hf Hf O Hf O O O O O O O Hf Hf O Hf Hf O O O O Hf O O O Hf O O O O Hf O O O O O Hf O O O Hf Hf Hf O Hf O O O Hf Hf O O O O O O O O O O Hf Hf O O O Hf O O O O Nb Nb O Nb O O O Nb O O Nb O O B O B O O O O Nb O O", "tags": "11011101000011110100001111110101011001101010001011111001111110011000000121112121222212212121211121221121211211122111211112222122112212222121112211111111111111111111111111", "positions_angstrom": [[6.81, 3.498, 11.652], [4.989, 2.492, 14.702], [5.738, 10.232, 6.518], [2.216, 6.431, 11.85], [6.956, 4.681, 18.64], [3.602, 0.702, 11.02], [6.43, 6.566, 7.746], [2.306, 8.977, 11.324], [1.25, 0.537, 7.631], [0.655, 1.933, 5.511], [3.642, 8.702, 6.956], [6.142, 5.999, 9.268], [0.345, 3.637, 12.458], [4.831, 6.326, 10.181], [10.062, 1.347, 9.33], [2.253, 8.226, 17.112], [0.728, 7.141, 8.147], [4.685, 9.515, 12.452], [9.621, 7.134, 5.6], [8.644, 1.46, 8.485], [10.139, 5.967, 7.904], [3.02, 0.403, 5.838], [2.73, 4.91, 11.644], [6.219, 10.078, 12.318], [8.399, 5.983, 16.741], [6.52, 0.855, 11.38], [10.511, 7.886, 12.002], [6.032, 3.776, 17.651], [0.461, 9.756, 5.405], [6.735, 7.265, 12.319], [0.999, 1.764, 8.668], [3.902, 5.015, 10.522], [2.16, 6.698, 7.495], [0.982, 7.358, 9.699], [5.081, 2.404, 9.832], [4.944, 6.432, 7.032], [1.363, 0.512, 6.014], [7.68, 2.354, 9.444], [7.111, 8.794, 11.84], [7.773, 0.113, 8.259], [3.81, 1.416, 9.616], [8.379, 9.39, 6.089], [7.721, 6.042, 11.919], [7.14, 9.61, 7.146], [4.124, 10.233, 6.895], [3.674, 7.267, 7.667], [9.368, 3.927, 11.883], [10.28, 2.947, 6.495], [1.394, 7.659, 11.198], [0.099, 8.254, 13.57], [0.925, 0.766, 13.675], [6.534, 2.297, 10.587], [7.87, 4.463, 14.003], [0.056, 8.493, 7.552], [9.87, 8.713, 6.099], [3.226, 10.064, 12.06], [0.503, 2.037, 12.772], [2.394, 0.231, 13.288], [1.441, 3.993, 11.288], [9.645, 7.346, 14.479], [6.482, 10.437, 13.885], [9.252, 5.818, 6.548], [8.962, 2.128, 7.033], [5.311, 6.945, 11.587], [7.924, 4.476, 12.387], [9.746, 4.379, 5.904], [3.961, 7.389, 9.262], [6.796, 8.162, 7.809], [7.65, 5.815, 6.954], [4.055, 0.388, 8.389], [0.745, 3.134, 7.811], [2.358, 2.109, 9.436], [5.348, 7.057, 23.053], [2.31, 4.683, 20.079], [6.276, 8.986, 15.42], [6.916, 5.714, 15.294], [5.347, 3.173, 24.527], [6.917, 8.48, 20.414], [3.597, 4.469, 24.157], [3.637, 3.146, 20.207], [1.848, 3.174, 24.529], [7.099, 9.72, 24.154], [10.598, 0.69, 22.768], [7.097, 3.22, 22.572], [7.311, 7.44, 18.847], [5.35, 8.426, 24.524], [5.347, 0.366, 24.579], [10.478, 4.709, 18.794], [3.596, 3.219, 22.572], [9.634, 7.507, 16.548], [3.598, 9.72, 24.154], [8.725, 9.601, 20.183], [7.095, 4.47, 24.157], [10.517, 3.436, 20.461], [2.348, 2.765, 18.384], [4.99, 4.619, 20.589], [3.598, 0.692, 22.765], [6.298, 0.317, 16.434], [8.846, 7.056, 23.055], [10.601, 8.47, 22.568], [0.918, 10.019, 19.847], [8.65, 4.497, 20.55], [10.598, 9.717, 24.156], [1.806, 2.138, 20.896], [3.599, 5.942, 22.768], [10.075, 7.461, 18.553], [5.345, 1.883, 20.914], [1.847, 7.056, 23.052], [0.649, 1.165, 15.216], [3.734, 0.812, 19.66], [2.425, 4.149, 15.84], [8.848, 8.425, 24.526], [8.847, 0.366, 24.584], [6.844, 3.528, 20.453], [7.011, 2.941, 16.608], [10.556, 1.926, 19.07], [10.598, 3.217, 22.575], [8.778, 0.917, 19.399], [10.558, 8.286, 20.398], [1.782, 4.611, 17.857], [8.348, 9.09, 15.951], [5.349, 1.806, 23.054], [3.599, 8.469, 22.57], [1.847, 5.615, 24.58], [5.347, 5.616, 24.581], [8.61, 5.948, 19.061], [1.848, 1.806, 23.056], [8.849, 3.175, 24.529], [3.29, 5.876, 18.101], [4.898, 3.085, 18.505], [8.844, 5.615, 24.583], [7.096, 5.942, 22.767], [1.848, 7.269, 20.782], [7.101, 8.47, 22.569], [1.847, 8.424, 24.523], [7.1, 0.694, 22.766], [1.848, 0.365, 24.582], [3.677, 6.431, 20.14], [10.597, 4.47, 24.158], [5.981, 7.234, 16.406], [5.378, 7.22, 20.984], [8.884, 7.125, 20.895], [8.85, 1.807, 23.058], [10.595, 5.942, 22.769], [1.565, 7.754, 14.104], [0.342, 9.265, 16.366], [6.732, 7.434, 13.964], [4.15, 4.214, 14.792], [4.071, 7.527, 17.023], [4.374, 7.932, 18.769], [9.522, 0.247, 15.766], [5.856, 10.171, 20.074], [0.72, 6.042, 16.41], [8.43, 1.403, 14.705], [1.831, 0.969, 19.095], [3.184, 4.36, 13.116], [9.028, 2.047, 21.022], [1.617, 5.928, 14.796], [5.395, 4.71, 16.436], [4.381, 9.061, 15.92], [1.591, 9.37, 16.955], [0.614, 4.666, 13.71], [5.018, 0.697, 20.174], [10.397, 9.911, 13.645], [3.413, 6.288, 15.262], [1.992, 10.586, 17.424], [5.426, 5.213, 13.98], [6.629, 1.652, 15.296], [7.272, 2.096, 19.16], [9.111, 0.822, 17.376]]}, "run_times": ["melt and quench of 2 cells with the learned potential PET-MAD, 64 runs (170 atoms): 2,084 to 5,626 s each on 4 vCPUs (AMD EPYC, Intel Xeon).", "r²SCAN relaxation, 126 runs (170 atoms): 123 to 1,141 s each on 16 vCPUs (AMD EPYC, Intel Xeon).", "HSE06 single point, 4 runs (170 atoms): 560 to 1,243 s each on 16 vCPUs (Intel Xeon)."]}